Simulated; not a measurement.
{"property": "capture of carriers at a defect's level", "host": "monoclinic ZrO₂", "formula": "ZrO2", "space_group": "P2_1/c", "defect": "Te on a site of O", "symbol": "Te_O", "level": "(+5/+4)", "lies_on": "site 1 of O's 2 kinds (4 Zr at a mean 2.21 Å in the crystal)", "method": "Every value is calculated by DFT, and not measured, in our plane-wave PAW DFT code. Each is under its method's name: the screened hybrid HSE06; DD-r²SCAN, which is r²SCAN with a share of 1/ε∞ = 0.206 of unscreened exact exchange; the middle-range hybrid HISS; or plain r²SCAN, whose gap is too narrow. The cell has 144 sites, on r²SCAN's lattice, with one mean-value k-point and smooth cutoffs centred on 510 eV (HSE06 and HISS) and 540 eV (DD-r²SCAN and r²SCAN). Each charge's start came from a search of many sites, shapes and spins in r²SCAN and HSE06. HSE06 relaxed those starts. To find two states that a downhill path joins, one charge's structure is then given the other charge and relaxed. Each method relaxed both states at those spins, and followed each along the line through the minima, with closed shells kept unpolarised. Lower electronic states were searched for at both minima's structures, and not at the other points. The points take a looser SCF tolerance than the default, which moved a test's energy by under 0.2 meV. Where the carrier leaves its orbital on the defect, the difference of the two curves is extended as a straight line. Levels have Kumagai and Oba's correction (Phys. Rev. B 89, 195205), and count from that method's own band edges. The ions beyond the cell are added, as a second vibration that a point charge displaces, to the relaxation energies, Huang–Rhys factors, light, barriers and cross-sections. Cross-sections follow Alkauskas, Yan and Van de Walle (Phys. Rev. B 90, 075202), on each method's anharmonic curves. All take HSE06's electron–phonon coupling with the bands within 26 meV of the edge, uncorrected for the cell's charge, and a point charge's Sommerfeld factor at HSE06's harmonic mean mass. That analysis is by our own code. There is no spin–orbit coupling, dispersion term, vibrational entropy or narrowing of the gap by vibrations.", "lab_check": {"result": "This kind missed most of the marks that were set before it was compared with measurements. Only its levels passed. The figures are HSE06's, mostly for Si, Ge and GaN, and no gate oxide or silicon nitride was checked.", "levels": "Passed in HSE06 and DD-r²SCAN, and missed in the other two. 55 of 57 were found, and missed by 0.13 eV on average (10% of the gap), and by up to 0.67. DD-r²SCAN's missed by 0.13, HISS's by 0.18 and r²SCAN's by 0.28. Differences within a host missed by 0.14 eV, which is 90% of their mean size, though those over 0.2 eV had the right sign in 93% of pairs. The only three in oxides (Ga₂O₃ and ZnO) were all about 0.4 eV too shallow (34 to 71% of their depth). HSE06's gaps of GaN and AlN are 8% too narrow, and the other hybrids' 5 to 16% too wide. Oxides' gaps may be further off.", "relaxation_energies": "Missed. 20 were too large by 0.17 eV on average (53% of the measured mean), as an offset and not a factor, and the other hybrids' were larger still. In GaN about 0.07 eV of that comes from how the measured ones are defined. Changes within a host were good to 28%, and those over 0.1 eV had the right sign in 96% of pairs. Ten phonon energies were 37% too low, largely as they leave out the ions beyond the cell.", "light": "Missed. All 16 energies were too low, by 0.45 eV on average (17%; DD-r²SCAN's missed by 12% and HISS's by 11%) and by up to 1.3 in ZnO, though changes over 0.2 eV within a host all had the right sign. Ten widths in GaN were within 11% on average, but their order was unreliable.", "cross_sections": "Missed badly. 30 of 44 got a value. The 16 that release under three times their relaxation energy were off by a median factor of 10, and by up to 10⁵. The other 14 were off by a median factor of about 6,000, and by up to 10¹⁰ or more, nearly all too low, as were all 7 at attractive centres.", "barriers": "Missed. The cross-sections' own had a value for only 11, which missed by 0.02 eV on average, or as much as their size. Of the 16 classical barriers on the curves, 8 were under 0.1 eV, and the rest were 0.12 to 2.3 eV. So a high barrier or a small cross-section here doesn't show that the real capture is slow."}, "known_error": "A random sample, of 69 levels of 25 defects, was repeated in HSE06 in a cell about twice as large, at one k-point. In gaps over 2 eV the levels moved by 0.3% of the gap on average, the relaxation energies by 1.5% of their mean and the barriers by 5% of theirs. In narrower gaps those were 1.3%, 7% and 27%, the last mostly in a few cases. Cross-sections typically moved under twofold, but at worst by over 10⁵ (in Ge). By the later, fuller set of those repeats, about one in nine distances between the minima, and one in seven Huang–Rhys factors, moved by 10% or more. Searching 26 crossings in all coordinates changed their barriers by about 20% of their mean, and lowered 5 by over 0.1 eV. In a small cell, VASP's HSE06 repeated 172 sums of the two relaxation energies to 0.3% of their mean in the wider gaps, and to 0.5% in the narrower. In one more it ended in another electronic state, and was 55% higher. A barrier that rests on an extended curve is rough. Searching 47 defects again, with three times the random moves, found a state that was over 0.1 eV lower at 5 of their 154 stable charges (3%), all in oxides.", "definitions": "Q is the mass-weighted distance along the straight line from the higher charge's minimum (x = 0) to the lower's (x = 1). A charge's relaxation energy is its energy at the other's structure above its own minimum. Its phonon energy is from the cell's curvature along Q about that minimum, and its Huang–Rhys factor counts the phonons in its relaxation. A barrier on the curves is the least classical energy at which the two states meet, with the carrier at its band's edge. Tunnelling or a crossing off the line can make a real activation energy far lower, and a repulsive centre's field adds to it. Marcus's is (released − λ)²/4λ, for the mean relaxation energy λ, where the two are within twofold. A capture is inverted if it releases more than the final charge's relaxation energy. Light's energies are vertical ones, between the level and that band's edge. They're given where they lie in the gap and both charges keep the carrier on the defect, and don't show that it glows. A width is at half height, for a Gaussian. It takes one vibration along the line for all those in the cell, and so is narrower than they would give wherever soft and stiff ones both take part. A cross-section is for direct capture by many phonons alone, into one final structure, and is the coefficient over √(3kT/m), with the density-of-states mass. It leaves out capture through excited or hydrogen-like states, other vibrations, Auger capture and light, so a real one can be far larger. The carrier is taken to be in its band, though many oxides trap holes by themselves. A host's atom between the sites, with an empty site beside it, has sometimes just swung aside by about 1 Å, with its bonds whole. A small v is a vacancy.", "notes_with_values_in_HSE06_unless_they_name_another_method": ["In this host HSE06 traps a hole with no defect, about 0.18 eV from its band's edge. So a defect binds one only by as much as its level is deeper than that.", "Some of these results are doubtful; see the notes after them."], "band_gap_eV": {"HSE06": 5.29, "DD-r²SCAN": 6.01, "HISS": 6.14, "r²SCAN": 4.15}, "level_above_valence_band_eV": {"HSE06": 1.33, "DD-r²SCAN": 1.68, "HISS": 1.75, "r²SCAN": 0.69}, "distance_between_the_minima_u½Å": {"HSE06": 3.39, "DD-r²SCAN": 3.09, "HISS": 3.44, "r²SCAN": 2.59}, "longest_move_of_an_atom_Å": {"HSE06": 0.37, "DD-r²SCAN": 0.34, "HISS": 0.4, "r²SCAN": 0.27}, "part_of_each_relaxation_energy_from_ions_beyond_the_cell_eV": 0.27, "states": [{"charge": 5, "net_spin_μB": 1, "structure_in_HSE06": "One Zr lies between the sites, with 6 O at 1.98 to 2.31 Å. One Zr lies between the sites, with 6 O at 2.00 to 2.27 Å and 1 Te at 2.95 Å. One Te lies between the sites, with 3 O at 1.87 to 2.05 Å and 3 Zr at 2.95 to 3.24 Å. A 4-fold site of O is empty, 3.47 Å from the Zr, 3.41 Å from the Zr and 1.17 Å from the Te. A 7-fold site of Zr is empty, 4.83 Å from the Zr, 1.54 Å from the Zr and 1.49 Å from the Te. A 7-fold site of Zr is empty, 1.41 Å from the Zr, 4.94 Å from the Zr and 2.08 Å from the Te. Of the host's other atoms, these have drawn apart: Zr–O from 2.07 to 2.75 Å.", "relaxation_energy_eV": {"HSE06": 0.89, "DD-r²SCAN": 0.91, "HISS": 0.99, "r²SCAN": 0.77}, "phonon_energy_meV": {"HSE06": 23, "DD-r²SCAN": 26, "HISS": 27, "r²SCAN": 26}, "Huang_Rhys_factor": {"HSE06": 30.0, "DD-r²SCAN": 28.0, "HISS": 30.0, "r²SCAN": 22.0}}, {"charge": 4, "net_spin_μB": 0, "structure_in_HSE06": "One Zr lies between the sites, with 6 O at 1.98 to 2.30 Å. One Zr lies between the sites, with 6 O at 2.00 to 2.27 Å and 1 Te at 2.89 Å. One Te lies between the sites, with 3 O at 1.90 to 2.26 Å and 4 Zr at 2.89 to 3.22 Å. A 4-fold site of O is empty, 3.44 Å from the Zr, 3.31 Å from the Zr and 1.19 Å from the Te. A 7-fold site of Zr is empty, 4.81 Å from the Zr, 1.44 Å from the Zr and 1.53 Å from the Te. A 7-fold site of Zr is empty, 1.40 Å from the Zr, 4.84 Å from the Zr and 2.02 Å from the Te.", "relaxation_energy_eV": {"HSE06": 0.91, "DD-r²SCAN": 0.94, "HISS": 1.01, "r²SCAN": 0.83}, "phonon_energy_meV": {"HSE06": 24, "DD-r²SCAN": 26, "HISS": 26, "r²SCAN": 27}, "Huang_Rhys_factor": {"HSE06": 30.0, "DD-r²SCAN": 29.0, "HISS": 32.0, "r²SCAN": 23.0}}], "electron_capture": {"reaction": "Te_O(+5) + e⁻ → Te_O(+4)", "centre": "attractive", "energy_released_eV": {"HSE06": 3.96, "DD-r²SCAN": 4.34, "HISS": 4.38, "r²SCAN": 3.46}, "barrier_on_the_curves_eV": {"HSE06": "over 2.5", "DD-r²SCAN": "over 2.5", "HISS": "over 2.5", "r²SCAN": "over 2.5"}, "Marcus's_barrier_eV": {"HSE06": "over 2.5", "DD-r²SCAN": "over 2.5", "HISS": "over 2.5", "r²SCAN": 2.22}, "emitted_light_eV": {"HSE06": 3.05, "DD-r²SCAN": 3.39, "HISS": 3.37, "r²SCAN": 2.63}, "its_width_at_0_K_eV": {"HSE06": 0.45, "DD-r²SCAN": 0.47, "HISS": 0.46, "r²SCAN": 0.46}, "absorbed_light_that_frees_the_carrier_eV": {"HSE06": 4.85, "DD-r²SCAN": 5.24, "HISS": 5.38}, "doubts_on_the_cross_section": "In HSE06 the capture releases over three times its relaxation energy, where one vibration gives far too little, and other routes usually take over. The coupling along the line is very weak, as it is where symmetry forbids it, so other vibrations, or a band just past the edge, may carry the capture. An attractive centre often captures much faster through its hydrogen-like states.", "direct_multiphonon_cross_section_at_300_K_cm²": {"HSE06": "under 1e-24", "DD-r²SCAN": "under 1e-24", "HISS": "under 1e-24", "r²SCAN": "under 1e-24"}, "in_HSE06": {"coupling_eV_per_u½Å": 0.0013, "coupling_taken_at": "Te_O(+4)", "Sommerfeld_factor_at_300_K": 49.0}}, "hole_capture": {"reaction": "Te_O(+4) + h⁺ → Te_O(+5)", "centre": "repulsive", "energy_released_eV": {"HSE06": 1.33, "DD-r²SCAN": 1.68, "HISS": 1.75, "r²SCAN": 0.69}, "barrier_on_the_curves_eV": {"HSE06": 0.07, "r²SCAN": 0.0}, "Marcus's_barrier_eV": {"HSE06": 0.05, "DD-r²SCAN": 0.15, "HISS": 0.14, "r²SCAN": 0.0}, "emitted_light_eV": {"HSE06": 0.44, "DD-r²SCAN": 0.77, "HISS": 0.76}, "its_width_at_0_K_eV": {"DD-r²SCAN": 0.45, "HISS": 0.45}, "absorbed_light_that_frees_the_carrier_eV": {"HSE06": 2.24, "DD-r²SCAN": 2.62, "HISS": 2.76, "r²SCAN": 1.52}, "doubts_on_the_cross_section": "With the coupling at Te_O(+4) instead, HSE06 gives under 1e-24 cm². A point charge overstates the repulsion of so heavy or weakly screened a carrier.", "direct_multiphonon_cross_section_at_300_K_cm²": {"HSE06": 1.2e-22, "DD-r²SCAN": 5e-24, "HISS": 5.5e-24, "r²SCAN": 3.5e-22}, "its_range_among_the_hybrids_in_decades": 1.4, "in_HSE06": {"coupling_eV_per_u½Å": 0.036, "coupling_taken_at": "Te_O(+5)", "Sommerfeld_factor_at_300_K": 9.4e-09, "coefficient_at_300_K_cm³_per_s": 7.6e-16, "cross_section_cm²": {"150 K": "under 1e-24", "450 K": 2.1e-21}, "its_activation_energy_near_300_K_eV": 0.2}}, "agreement_between_methods": {"the_level_lies": {"in the gap's lower half": "HSE06, DD-r²SCAN, HISS and r²SCAN"}, "the_lower_barrier_on_the_curves_is": {"the hole's": "HSE06, DD-r²SCAN, HISS and r²SCAN"}, "the_electron's_capture_is": {"inverted": "HSE06, DD-r²SCAN, HISS and r²SCAN"}, "the_hole's_capture_is": {"inverted": "HSE06, DD-r²SCAN and HISS", "not inverted": "r²SCAN"}, "range_of_λ_among_the_hybrids_as_percent_of_its_mean": 11}, "atoms_in_HSE06": {"orbital_that_takes_the_carrier": "By Löwdin's projections at x = 0.5 and one k-point, which can make like atoms differ, it has 49% on Te1 (mostly p), 7% on O1 (mostly p), 6% on Zr2 (mostly d), 6% on O2 (mostly p), 5% on O12 (mostly p) and 5% on O8 (mostly p), and 2% on the half of the atoms that is furthest from the defect.", "bonds_and_near_distances_that_change_most_Å_from_+5_to_+4": ["Zr3–O1 2.755 → 2.273", "O1–Te1 2.012 → 2.263", "Zr3–O15 2.118 → 2.232", "Zr3–O16 2.170 → 2.265", "O13–Zr4 2.524 → 2.603", "Zr1–Te1 3.412 → 3.335"], "columns": "atom | place at x = 0, in Å from the defect's middle | move to x = 1, in Å | moments at x = 0 and 1, in μB | Bader charges likewise", "nearest_atoms": ["Te1 | 0.30 -0.07 0.00 | -0.07 -0.02 0.00 | 0.46 0.00 | 1.78 1.25", "Zr1 | -2.26 -0.27 2.24 | 0.05 0.02 0.02 | 0.01 0.00 | 2.66 2.65", "Zr2 | 2.06 -0.21 -2.37 | -0.07 0.00 0.08 | 0.07 0.00 | 2.59 2.58", "O1 | -1.48 0.59 -0.65 | -0.27 -0.07 -0.24 | 0.09 0.00 | -1.28 -1.31", "O2 | -0.44 -1.79 0.06 | -0.05 -0.06 0.00 | 0.06 0.00 | -1.26 -1.26", "O3 | -3.26 -1.12 0.77 | 0.03 0.03 0.03 | 0.00 0.00 | -1.32 -1.32", "O4 | -2.66 1.62 1.81 | 0.03 0.01 0.00 | 0.00 0.00 | -1.30 -1.31", "O5 | 2.43 -2.09 -1.80 | -0.01 -0.01 0.00 | 0.01 0.00 | -1.30 -1.31", "O6 | 3.00 0.61 -0.80 | -0.01 0.02 0.02 | 0.02 0.00 | -1.33 -1.33", "O7 | -0.75 -1.59 2.65 | 0.02 0.00 0.02 | 0.00 0.00 | -1.37 -1.37", "O8 | 1.79 -1.05 1.02 | -0.02 0.01 -0.03 | 0.06 0.00 | -1.30 -1.30", "O9 | 0.55 1.16 -2.61 | -0.04 0.00 -0.09 | 0.03 0.00 | -1.37 -1.38", "O10 | 3.23 1.29 -3.31 | -0.03 -0.02 0.02 | 0.00 0.00 | -1.36 -1.37", "O11 | 2.75 -1.05 -4.23 | -0.03 0.01 0.01 | 0.01 0.00 | -1.36 -1.37", "O12 | -0.41 1.00 2.80 | -0.01 0.03 0.12 | 0.06 0.00 | -1.38 -1.39", "O13 | -0.25 3.37 -0.09 | -0.01 -0.07 -0.03 | 0.00 0.00 | -1.40 -1.41", "Zr3 | -3.96 -0.52 -1.12 | 0.17 0.07 0.00 | 0.00 0.00 | 2.75 2.77", "O14 | -1.86 1.43 -3.46 | 0.01 0.07 -0.11 | 0.01 0.00 | -1.34 -1.33", "O15 | -5.50 -1.60 -0.14 | 0.05 0.02 0.01 | 0.00 0.00 | -1.36 -1.38", "Zr4 | -1.49 5.20 1.12 | -0.01 0.01 0.01 | 0.00 0.00 | 2.74 2.73", "O16 | -5.05 -1.52 -2.71 | 0.03 0.02 0.00 | 0.00 0.00 | -1.37 -1.37"]}, "curves_in_HSE06": {"columns": "x | Q in u½Å | the cell's energy in eV above its own minimum, of Te_O(+5) | of Te_O(+4). Brackets mark a point that the curve leaves out, as one charge's electrons are changing their state there or before it, and a dash one that wasn't obtained.", "points": ["-1.53 | -5.18 | 2.629 | 5.175", "-1.18 | -4.00 | 1.432 | 3.577", "-0.83 | -2.80 | 0.637 | 2.346", "-0.46 | -1.54 | 0.174 | 1.410", "0.00 | 0.00 | 0.000 | 0.644", "0.25 | 0.85 | 0.044 | 0.365", "0.50 | 1.69 | 0.165 | 0.167", "0.75 | 2.54 | 0.356 | 0.044", "1.00 | 3.39 | 0.618 | 0.000", "1.45 | 4.92 | 1.338 | 0.196", "1.76 | 5.96 | 2.131 | 0.671", "2.03 | 6.86 | (3.163) | 1.471", "2.27 | 7.67 | (4.459) | 2.674"]}, "host_crystal": {"primitive_cell_Å": ["5.1534 0.0000 -0.0098", "0.0000 5.2249 0.0000", "-0.8617 0.0000 5.2606"], "supercell_matrix": [[-1, -2, -1], [1, -2, 1], [-2, 1, 1]], "nearest_image_Å": 12.5, "means_over_directions_in_r²SCAN": {"optical_permittivity": 4.86, "static_permittivity": 20.1, "mean_longitudinal_optical_phonon_meV": 87}, "masses_of_one_band_and_valley_in_HSE06": {"electron": {"density_of_states": 3.1, "harmonic_mean": 1.4}, "hole": {"density_of_states": 3.3, "harmonic_mean": 2.6}}}, "notes_on_the_results": {"notes_with_values_in_HSE06_unless_they_name_another_method": ["In Te_O(+5), Te has left its site.", "Te_O(+5) is never the lowest charge (a negative U), by at least 0.23 eV: +6 and +4 are equal at 1.27 eV from the valence band's edge.", "This Te_O(+4) lies 0.28 eV above the lowest that was found at that charge, and so is metastable. The level between the two charges' lowest states is at 1.04 eV from the valence band's edge.", "In Te_O(+4), Te has left its site.", "In HSE06, DD-r²SCAN, HISS and r²SCAN the charge correction of Te_O(+5) is large or fits poorly, so the level is less sure.", "In HSE06, DD-r²SCAN, HISS and r²SCAN the charge correction of Te_O(+4) is large or fits poorly, so the level is less sure."]}, "run_times": ["HSE06 relaxation and search for lower electronic states in our DFT code, 4 runs (144 atoms): 25 to 34 s each on one H200.", "HSE06 in our DFT code: both charges' relaxations, the points of both curves, and the searches for lower electronic states (144 atoms): 195 s on one H200.", "HSE06 relaxation of the perfect supercell, and band edges in the primitive cell, in our DFT code (144 atoms): 16 s on one H200.", "HSE06 electron–phonon couplings with the band edges in our DFT code (144 atoms): 118 s on one H200.", "DD-r²SCAN in our DFT code: both charges' relaxations, the points of both curves, and the searches for lower electronic states (144 atoms): 212 s on one H200.", "DD-r²SCAN relaxation of the perfect supercell, and band edges in the primitive cell, in our DFT code (144 atoms): 24 s on one H200.", "HISS in our DFT code: both charges' relaxations, the points of both curves, and the searches for lower electronic states (144 atoms): 304 s on one H200.", "HISS relaxation of the perfect supercell, and band edges in the primitive cell, in our DFT code (144 atoms): 33 s on one H200.", "r²SCAN in our DFT code: both charges' relaxations, the points of both curves, and the searches for lower electronic states (144 atoms): 697 s on 32 vCPUs (AMD EPYC).", "r²SCAN relaxation of the perfect supercell, and band edges in the primitive cell, in our DFT code (144 atoms): 12 s on 32 vCPUs (AMD EPYC)."]}